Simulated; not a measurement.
{"series": "A free film of TiO2, 6 layers of cations thick, with 4 in each, at its crystal's own lattice, doped with 1 × (2 N for O and 1 O vacancy) in the cell", "what_changes": "the phase and its face", "about": "These values are gathered from the members' own records, and the series may have further members that aren't given here. A pair of members is compared in the methods that have both. The methods disagree on it if two put it in opposite orders, each by more than any stated margin, and it's otherwise too close to tell if one is within that margin. Signs are counted likewise. A percentage is null where the mean size is within the margin. Agreement between methods doesn't show that they're right.", "quantities": [{"quantity": "the segregation energy from the middle to the top layer, in eV for each atom of the first-named dopant", "methods_and_checks": ["Single points, in VASP unless another code is named, on r²SCAN+rVV10 structures that the learned potential PET-MAD searched, at 0 K with static nuclei. One-shot HSE06 is HSE06's energy and levels on r²SCAN+rVV10's orbitals, without self-consistency. Each member is in the lowest form that was found to keep its phase and its dopants' depth, and their sites in those needn't be alike. r²SCAN+rVV10's segregation energies, against 4 estimated from annealed surfaces (Y in ZrO2 and Al2O3, Ca in MgO and Mg in Al2O3): 143% off on average (our mark is 50%), and 3 are too large in size; 4 of 4 have the right sign. This missed our marks. Their trends across dopants, and the solution energies, are unchecked. A search with twice the effort, from another seed, found a lower form, by over 0.05 eV a cell, in 3 of 35 of the dopants' depths that keep their phase. The largest gain was 1.05 eV a cell, or 70% of their mean solution energy."], "members": [{"member": "anatase (I4₁/amd), (101)", "r²SCAN+rVV10": -0.139, "r²SCAN": -0.102, "PBEsol": -0.08, "LDA": -0.13, "one-shot HSE06": -0.05}, {"member": "rutile (P4₂/mnm), (110)", "r²SCAN+rVV10": -0.483, "r²SCAN": -0.436, "PBEsol": -0.389, "LDA": -0.443, "one-shot HSE06": -0.393}], "agreement": {"margin": 0.03, "all methods": {"on_each_member's_sign": {"agree": 2, "disagree": 0}, "on_each_pair's_order": {"agree": 1, "disagree": 0}}, "r²SCAN against r²SCAN+rVV10": {"on_each_member's_sign": {"agree": 2, "disagree": 0}, "on_each_pair's_order": {"agree": 1, "disagree": 0}, "mean_difference": 0.042, "mean_absolute_difference_as_percent_of_the_mean_size": 13.5, "mean_absolute_difference_in_changes_between_members_as_percent_of_their_mean_size": 2.9}, "PBEsol against r²SCAN+rVV10": {"on_each_member's_sign": {"agree": 2, "disagree": 0}, "on_each_pair's_order": {"agree": 1, "disagree": 0}, "mean_difference": 0.0765, "mean_absolute_difference_as_percent_of_the_mean_size": 24.6, "mean_absolute_difference_in_changes_between_members_as_percent_of_their_mean_size": 10.2}, "LDA against r²SCAN+rVV10": {"on_each_member's_sign": {"agree": 2, "disagree": 0}, "on_each_pair's_order": {"agree": 1, "disagree": 0}, "mean_difference": 0.0245, "mean_absolute_difference_as_percent_of_the_mean_size": 7.9, "mean_absolute_difference_in_changes_between_members_as_percent_of_their_mean_size": 9.0}, "one-shot HSE06 against r²SCAN+rVV10": {"on_each_member's_sign": {"agree": 2, "disagree": 0}, "on_each_pair's_order": {"agree": 1, "disagree": 0}, "mean_difference": 0.0895, "mean_absolute_difference_as_percent_of_the_mean_size": 28.8, "mean_absolute_difference_in_changes_between_members_as_percent_of_their_mean_size": 0.3}}}, {"quantity": "the segregation energy from the middle to the second layer, in eV for each atom of the first-named dopant", "methods_and_checks": ["Single points, in VASP unless another code is named, on r²SCAN+rVV10 structures that the learned potential PET-MAD searched, at 0 K with static nuclei. One-shot HSE06 is HSE06's energy and levels on r²SCAN+rVV10's orbitals, without self-consistency. Each member is in the lowest form that was found to keep its phase and its dopants' depth, and their sites in those needn't be alike. r²SCAN+rVV10's segregation energies, against 4 estimated from annealed surfaces (Y in ZrO2 and Al2O3, Ca in MgO and Mg in Al2O3): 143% off on average (our mark is 50%), and 3 are too large in size; 4 of 4 have the right sign. This missed our marks. Their trends across dopants, and the solution energies, are unchecked. A search with twice the effort, from another seed, found a lower form, by over 0.05 eV a cell, in 3 of 35 of the dopants' depths that keep their phase. The largest gain was 1.05 eV a cell, or 70% of their mean solution energy."], "members": [{"member": "anatase (I4₁/amd), (101)", "r²SCAN+rVV10": 0.004, "r²SCAN": 0.006, "PBEsol": 0.004, "LDA": -0.002, "one-shot HSE06": 0.004}, {"member": "rutile (P4₂/mnm), (110)", "r²SCAN+rVV10": -0.003, "r²SCAN": -0.016, "PBEsol": 0.001, "LDA": 0.043, "one-shot HSE06": -0.02}], "agreement": {"margin": 0.03, "all methods": {"on_each_member's_sign": {"agree": 0, "disagree": 0, "too_close_to_tell": 2}, "on_each_pair's_order": {"agree": 0, "disagree": 0, "too_close_to_tell": 1}}, "r²SCAN against r²SCAN+rVV10": {"on_each_member's_sign": {"agree": 0, "disagree": 0, "too_close_to_tell": 2}, "on_each_pair's_order": {"agree": 0, "disagree": 0, "too_close_to_tell": 1}, "mean_difference": -0.0055, "mean_absolute_difference_as_percent_of_the_mean_size": null, "mean_absolute_difference_in_changes_between_members_as_percent_of_their_mean_size": null}, "PBEsol against r²SCAN+rVV10": {"on_each_member's_sign": {"agree": 0, "disagree": 0, "too_close_to_tell": 2}, "on_each_pair's_order": {"agree": 0, "disagree": 0, "too_close_to_tell": 1}, "mean_difference": 0.002, "mean_absolute_difference_as_percent_of_the_mean_size": null, "mean_absolute_difference_in_changes_between_members_as_percent_of_their_mean_size": null}, "LDA against r²SCAN+rVV10": {"on_each_member's_sign": {"agree": 0, "disagree": 0, "too_close_to_tell": 2}, "on_each_pair's_order": {"agree": 0, "disagree": 0, "too_close_to_tell": 1}, "mean_difference": 0.02, "mean_absolute_difference_as_percent_of_the_mean_size": null, "mean_absolute_difference_in_changes_between_members_as_percent_of_their_mean_size": null}, "one-shot HSE06 against r²SCAN+rVV10": {"on_each_member's_sign": {"agree": 0, "disagree": 0, "too_close_to_tell": 2}, "on_each_pair's_order": {"agree": 0, "disagree": 0, "too_close_to_tell": 1}, "mean_difference": -0.0085, "mean_absolute_difference_as_percent_of_the_mean_size": null, "mean_absolute_difference_in_changes_between_members_as_percent_of_their_mean_size": null}}}, {"quantity": "the segregation energy from the second to the top layer, in eV for each atom of the first-named dopant", "methods_and_checks": ["Single points, in VASP unless another code is named, on r²SCAN+rVV10 structures that the learned potential PET-MAD searched, at 0 K with static nuclei. One-shot HSE06 is HSE06's energy and levels on r²SCAN+rVV10's orbitals, without self-consistency. Each member is in the lowest form that was found to keep its phase and its dopants' depth, and their sites in those needn't be alike. r²SCAN+rVV10's segregation energies, against 4 estimated from annealed surfaces (Y in ZrO2 and Al2O3, Ca in MgO and Mg in Al2O3): 143% off on average (our mark is 50%), and 3 are too large in size; 4 of 4 have the right sign. This missed our marks. Their trends across dopants, and the solution energies, are unchecked. A search with twice the effort, from another seed, found a lower form, by over 0.05 eV a cell, in 3 of 35 of the dopants' depths that keep their phase. The largest gain was 1.05 eV a cell, or 70% of their mean solution energy."], "members": [{"member": "anatase (I4₁/amd), (101)", "r²SCAN+rVV10": -0.143, "r²SCAN": -0.108, "PBEsol": -0.084, "LDA": -0.128, "one-shot HSE06": -0.054}, {"member": "rutile (P4₂/mnm), (110)", "r²SCAN+rVV10": -0.48, "r²SCAN": -0.42, "PBEsol": -0.39, "LDA": -0.486, "one-shot HSE06": -0.373}], "agreement": {"margin": 0.03, "all methods": {"on_each_member's_sign": {"agree": 2, "disagree": 0}, "on_each_pair's_order": {"agree": 1, "disagree": 0}}, "r²SCAN against r²SCAN+rVV10": {"on_each_member's_sign": {"agree": 2, "disagree": 0}, "on_each_pair's_order": {"agree": 1, "disagree": 0}, "mean_difference": 0.0475, "mean_absolute_difference_as_percent_of_the_mean_size": 15.2, "mean_absolute_difference_in_changes_between_members_as_percent_of_their_mean_size": 7.4}, "PBEsol against r²SCAN+rVV10": {"on_each_member's_sign": {"agree": 2, "disagree": 0}, "on_each_pair's_order": {"agree": 1, "disagree": 0}, "mean_difference": 0.0745, "mean_absolute_difference_as_percent_of_the_mean_size": 23.9, "mean_absolute_difference_in_changes_between_members_as_percent_of_their_mean_size": 9.2}, "LDA against r²SCAN+rVV10": {"on_each_member's_sign": {"agree": 2, "disagree": 0}, "on_each_pair's_order": {"agree": 1, "disagree": 0}, "mean_difference": 0.0045, "mean_absolute_difference_as_percent_of_the_mean_size": 3.4, "mean_absolute_difference_in_changes_between_members_as_percent_of_their_mean_size": 6.2}, "one-shot HSE06 against r²SCAN+rVV10": {"on_each_member's_sign": {"agree": 2, "disagree": 0}, "on_each_pair's_order": {"agree": 1, "disagree": 0}, "mean_difference": 0.098, "mean_absolute_difference_as_percent_of_the_mean_size": 31.5, "mean_absolute_difference_in_changes_between_members_as_percent_of_their_mean_size": 5.3}}}, {"quantity": "the solution energy in the middle, against free NH3 and H2O at 0 K, in eV for each atom of the first-named dopant", "methods_and_checks": ["Single points, in VASP unless another code is named, on r²SCAN+rVV10 structures that the learned potential PET-MAD searched, at 0 K with static nuclei. One-shot HSE06 is HSE06's energy and levels on r²SCAN+rVV10's orbitals, without self-consistency. Each member is in the lowest form that was found to keep its phase and its dopants' depth, and their sites in those needn't be alike. r²SCAN+rVV10's segregation energies, against 4 estimated from annealed surfaces (Y in ZrO2 and Al2O3, Ca in MgO and Mg in Al2O3): 143% off on average (our mark is 50%), and 3 are too large in size; 4 of 4 have the right sign. This missed our marks. Their trends across dopants, and the solution energies, are unchecked. A search with twice the effort, from another seed, found a lower form, by over 0.05 eV a cell, in 3 of 35 of the dopants' depths that keep their phase. The largest gain was 1.05 eV a cell, or 70% of their mean solution energy."], "members": [{"member": "anatase (I4₁/amd), (101)", "r²SCAN+rVV10": 2.719, "r²SCAN": 2.634, "PBEsol": 2.397, "LDA": 2.633, "one-shot HSE06": 2.408}, {"member": "rutile (P4₂/mnm), (110)", "r²SCAN+rVV10": 2.984, "r²SCAN": 2.909, "PBEsol": 2.626, "LDA": 2.82, "one-shot HSE06": 2.672}], "agreement": {"margin": 0.03, "all methods": {"on_each_member's_sign": {"agree": 2, "disagree": 0}, "on_each_pair's_order": {"agree": 1, "disagree": 0}}, "r²SCAN against r²SCAN+rVV10": {"on_each_member's_sign": {"agree": 2, "disagree": 0}, "on_each_pair's_order": {"agree": 1, "disagree": 0}, "mean_difference": -0.08, "mean_absolute_difference_as_percent_of_the_mean_size": 2.8, "mean_absolute_difference_in_changes_between_members_as_percent_of_their_mean_size": 3.8}, "PBEsol against r²SCAN+rVV10": {"on_each_member's_sign": {"agree": 2, "disagree": 0}, "on_each_pair's_order": {"agree": 1, "disagree": 0}, "mean_difference": -0.34, "mean_absolute_difference_as_percent_of_the_mean_size": 11.9, "mean_absolute_difference_in_changes_between_members_as_percent_of_their_mean_size": 13.6}, "LDA against r²SCAN+rVV10": {"on_each_member's_sign": {"agree": 2, "disagree": 0}, "on_each_pair's_order": {"agree": 1, "disagree": 0}, "mean_difference": -0.125, "mean_absolute_difference_as_percent_of_the_mean_size": 4.4, "mean_absolute_difference_in_changes_between_members_as_percent_of_their_mean_size": 29.4}, "one-shot HSE06 against r²SCAN+rVV10": {"on_each_member's_sign": {"agree": 2, "disagree": 0}, "on_each_pair's_order": {"agree": 1, "disagree": 0}, "mean_difference": -0.311, "mean_absolute_difference_as_percent_of_the_mean_size": 10.9, "mean_absolute_difference_in_changes_between_members_as_percent_of_their_mean_size": 0.4}}}, {"quantity": "the solution energy in the top layer, against free NH3 and H2O at 0 K, in eV for each atom of the first-named dopant", "methods_and_checks": ["Single points, in VASP unless another code is named, on r²SCAN+rVV10 structures that the learned potential PET-MAD searched, at 0 K with static nuclei. One-shot HSE06 is HSE06's energy and levels on r²SCAN+rVV10's orbitals, without self-consistency. Each member is in the lowest form that was found to keep its phase and its dopants' depth, and their sites in those needn't be alike. r²SCAN+rVV10's segregation energies, against 4 estimated from annealed surfaces (Y in ZrO2 and Al2O3, Ca in MgO and Mg in Al2O3): 143% off on average (our mark is 50%), and 3 are too large in size; 4 of 4 have the right sign. This missed our marks. Their trends across dopants, and the solution energies, are unchecked. A search with twice the effort, from another seed, found a lower form, by over 0.05 eV a cell, in 3 of 35 of the dopants' depths that keep their phase. The largest gain was 1.05 eV a cell, or 70% of their mean solution energy."], "members": [{"member": "anatase (I4₁/amd), (101)", "r²SCAN+rVV10": 2.58, "r²SCAN": 2.531, "PBEsol": 2.318, "LDA": 2.503, "one-shot HSE06": 2.357}, {"member": "rutile (P4₂/mnm), (110)", "r²SCAN+rVV10": 2.501, "r²SCAN": 2.473, "PBEsol": 2.237, "LDA": 2.377, "one-shot HSE06": 2.279}], "agreement": {"margin": 0.03, "all methods": {"on_each_member's_sign": {"agree": 2, "disagree": 0}, "on_each_pair's_order": {"agree": 1, "disagree": 0}}, "r²SCAN against r²SCAN+rVV10": {"on_each_member's_sign": {"agree": 2, "disagree": 0}, "on_each_pair's_order": {"agree": 1, "disagree": 0}, "mean_difference": -0.0385, "mean_absolute_difference_as_percent_of_the_mean_size": 1.5, "mean_absolute_difference_in_changes_between_members_as_percent_of_their_mean_size": 26.6}, "PBEsol against r²SCAN+rVV10": {"on_each_member's_sign": {"agree": 2, "disagree": 0}, "on_each_pair's_order": {"agree": 1, "disagree": 0}, "mean_difference": -0.263, "mean_absolute_difference_as_percent_of_the_mean_size": 10.4, "mean_absolute_difference_in_changes_between_members_as_percent_of_their_mean_size": 2.5}, "LDA against r²SCAN+rVV10": {"on_each_member's_sign": {"agree": 2, "disagree": 0}, "on_each_pair's_order": {"agree": 1, "disagree": 0}, "mean_difference": -0.101, "mean_absolute_difference_as_percent_of_the_mean_size": 4.0, "mean_absolute_difference_in_changes_between_members_as_percent_of_their_mean_size": 59.5}, "one-shot HSE06 against r²SCAN+rVV10": {"on_each_member's_sign": {"agree": 2, "disagree": 0}, "on_each_pair's_order": {"agree": 1, "disagree": 0}, "mean_difference": -0.222, "mean_absolute_difference_as_percent_of_the_mean_size": 8.8, "mean_absolute_difference_in_changes_between_members_as_percent_of_their_mean_size": 1.3}}}, {"quantity": "the change in the top's vacuum level over the bottom's, with the dopants in the top layer, in eV", "methods_and_checks": ["Single points, in VASP unless another code is named, on r²SCAN+rVV10 structures that the learned potential PET-MAD searched, at 0 K with static nuclei. One-shot HSE06 is HSE06's energy and levels on r²SCAN+rVV10's orbitals, without self-consistency. Each member is in the lowest form that was found to keep its phase and its dopants' depth, and their sites in those needn't be alike. It hasn't been checked against measurements. A search with twice the effort, from another seed, found a lower form, by over 0.05 eV a cell, in 3 of 35 of the dopants' depths that keep their phase. The largest gain was 1.05 eV a cell, or 70% of their mean solution energy. A doped film often has several nearly tied forms, and which is lowest can change the vacuum's step by 1 eV, or as much as its whole size."], "members": [{"member": "anatase (I4₁/amd), (101)", "r²SCAN+rVV10": -0.82, "r²SCAN": -0.82, "PBEsol": -0.76, "LDA": -0.75}, {"member": "rutile (P4₂/mnm), (110)", "r²SCAN+rVV10": -0.8, "r²SCAN": -0.8, "PBEsol": -0.72, "LDA": -0.71}], "agreement": {"margin": 0.05, "all methods": {"on_each_member's_sign": {"agree": 2, "disagree": 0}, "on_each_pair's_order": {"agree": 0, "disagree": 0, "too_close_to_tell": 1}}, "r²SCAN against r²SCAN+rVV10": {"on_each_member's_sign": {"agree": 2, "disagree": 0}, "on_each_pair's_order": {"agree": 0, "disagree": 0, "too_close_to_tell": 1}, "mean_difference": 0.0, "mean_absolute_difference_as_percent_of_the_mean_size": 0.0, "mean_absolute_difference_in_changes_between_members_as_percent_of_their_mean_size": null}, "PBEsol against r²SCAN+rVV10": {"on_each_member's_sign": {"agree": 2, "disagree": 0}, "on_each_pair's_order": {"agree": 0, "disagree": 0, "too_close_to_tell": 1}, "mean_difference": 0.07, "mean_absolute_difference_as_percent_of_the_mean_size": 8.6, "mean_absolute_difference_in_changes_between_members_as_percent_of_their_mean_size": null}, "LDA against r²SCAN+rVV10": {"on_each_member's_sign": {"agree": 2, "disagree": 0}, "on_each_pair's_order": {"agree": 0, "disagree": 0, "too_close_to_tell": 1}, "mean_difference": 0.08, "mean_absolute_difference_as_percent_of_the_mean_size": 9.9, "mean_absolute_difference_in_changes_between_members_as_percent_of_their_mean_size": null}}}]}